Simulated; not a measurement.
{"molecule": "Ta(NMe2)3", "what": "The cross section and rate for the ionisation of tris(dimethylamido)tantalum by electrons, with its polarisability, in the gas", "formula": "C6H18N3Ta", "ligands": {"NMe2": "dimethylamido"}, "about": "Each species is calculated as one molecule in vacuum, in its lowest form found. Molecules are chosen to fill series, and some have never been made.", "series": ["The ions of M(NMe2)3, in the gas", "The ions of TaX3, in the gas", "The ions of TaCl₃₋ₙ(NMe2)ₙ, in the gas", "The ions of Ta(NMe2)ₙ, in the gas"], "method": {"structure": "The lowest form found of the neutral, a singlet, from starts that the learned potential OrbMol-v2 proposed. It was relaxed in ωB97X-D3(BJ), in PySCF.", "cross_section": "The binary-encounter-Bethe (BEB) model of Kim and Rudd (Phys. Rev. A 50, 3954), a formula with no fitted constant, on the binding and kinetic energies of Hartree–Fock orbitals from PySCF 2.15.1. Those are in def2-TZVP. The level with the largest share (100%) of the orbital that ωB97X-D3(BJ)'s ion lacks is moved to ωB97M-V's vertical ionisation energy, as is any that lies above that, and the others keep Hartree–Fock's energies, which are often too deep. The rates depend strongly on those levels, so they're rougher than the peak. It's the total over all the ions that a collision gives, but leaves out excitation followed by autoionisation. Orbitals of like energies are listed together. Atoms beyond Ne have that basis uncontracted, and SBKJC core potentials, after Huo and Kim (Chem. Phys. Lett. 319, 576). Ionisation from those cores is left out.", "on_G₀W₀'s_levels": "The same sum, on ωB97X-D3(BJ)'s orbitals in that basis, with their binding energies from PySCF's G₀W₀ (density-fitted, by analytic continuation), and with no level moved. Each estimates a band of the photoelectron spectrum, without spin–orbit coupling, though beyond about 20 eV a real band often breaks up into satellites. Levels that DFT puts deeper than 40 eV only keep DFT's energies, and are marked so. A level's make-up is Löwdin's, in the free atoms' orbitals.", "dipole_and_polarisability": "ωB97M-V without its VV10 term, in PySCF, with all electrons in x2c-TZVPPall and diffuse functions. The polarisability is the electronic part alone, from the dipole in small static fields."}, "checks_against_measurements": ["On 1 measured peak cross section of a transition metal's compound, BEB on Hartree–Fock's levels is off by 0.30 Å² (2.0%), but that is too few to judge. BEB on G₀W₀'s levels is off by 9.7%.", "The rates, and the cross sections away from the peak, aren't checked.", "On 23 measured first photoelectron bands of transition metals' compounds (mostly closed shells), G₀W₀ is off by a mean of 0.25 eV (2.6%) and at most 0.7 eV, which passes the limit of 5% that was set beforehand. Their deeper levels aren't checked.", "On 16 measured polarisabilities (of hydrides, halides, three metallocenes and OsO4), ωB97M-V is off by a mean of 0.31 Å³ (3.6%), which passes the limit of 6% that was set beforehand, as do its trends. It had no case like this one, so this counts as unchecked."], "vertical_ionisation_energy_eV": {"ωB97M-V": 5.08, "PBE0-D3(BJ)": 4.87, "r²SCAN-D4": 4.8, "B2GP-PLYP-D3(BJ)": 4.96}, "Hartree–Fock_orbitals_[binding_eV,kinetic_eV,electrons]": [[5.8, 26.6, 2, "moved to the ionisation energy"], [9.2, 40.2, 2], [9.8, 39.3, 4], [12.6, 42.5, 4], [13.1, 39.1, 2], [13.8, 33.6, 2], [14.1, 33.4, 4], [14.8, 27.5, 6], [16.4, 33.9, 6], [16.8, 27.4, 6], [17.0, 28.7, 4], [17.8, 28.3, 2], [22.5, 40.1, 6], [25.9, 36.8, 6], [32.0, 47.4, 6], [48.5, 46.0, 6], [87.3, 35.9, 2], [306.2, 436.0, 12], [422.6, 601.9, 6]], "BEB_cross_section_Å²": {"8 eV": 2.09, "10 eV": 3.32, "12 eV": 4.9, "15 eV": 7.42, "20 eV": 13.1, "30 eV": 21.6, "50 eV": 28.4, "70 eV": 29.7, "100 eV": 28.7, "200 eV": 22.6, "500 eV": 13.2, "1000 eV": 7.97}, "its_peak": {"eV": 71, "Å²": 29.7}, "BEB_rate_coefficient_for_Maxwellian_electrons_m³_per_s": {"kT = 2 eV": {"value": 4.9e-15, "with_the_methods'_highest_and_lowest_ionisation_energies": [4.9e-15, 6e-15]}, "kT = 3 eV": {"value": 1.8e-14, "with_the_methods'_highest_and_lowest_ionisation_energies": [1.8e-14, 2e-14]}, "kT = 5 eV": {"value": 6.4e-14, "with_the_methods'_highest_and_lowest_ionisation_energies": [6.4e-14, 7e-14]}, "kT = 10 eV": {"value": 2.4e-13, "with_the_methods'_highest_and_lowest_ionisation_energies": [2.4e-13, 2.5e-13]}}, "on_G₀W₀'s_levels": {"G₀W₀_levels_[binding_eV,kinetic_eV,electrons,make-up]": [[4.9, 25.7, 2, "63% Ta 5d, 34% Ta 6s"], [8.2, 41.4, 2, "75% N 2p"], [8.8, 40.3, 4, "60% N 2p"], [11.4, 44.0, 4, "40% N 2p, 22% C 2p"], [12.0, 40.3, 2, "38% N 2p, 27% C 2p"], [12.9, 34.0, 2, "54% C 2p, 35% H 1s"], [13.2, 33.7, 4, "53% C 2p, 33% H 1s"], [13.9, 28.2, 6, "59% C 2p, 37% H 1s"], [15.0, 36.8, 2, "47% C 2p, 32% N 2p"], [15.3, 31.9, 6, "49% C 2p, 23% N 2p"], [15.4, 26.4, 2, "53% C 2p, 26% H 1s"], [15.5, 29.2, 6, "49% C 2p, 23% H 1s"], [16.3, 28.2, 2, "44% C 2p, 25% N 2p"], [20.0, 41.2, 6, "31% H 1s, 22% C 2s"], [22.9, 38.0, 6, "47% C 2s, 31% H 1s"], [27.2, 48.1, 6, "42% N 2s, 26% C 2s"], [43.2, 46.7, 2, "99% Ta 5p", "DFT's"], [44.2, 45.8, 4, "95% Ta 5p", "DFT's"], [78.2, 36.4, 2, "97% Ta 5s", "DFT's"], [280.2, 435.5, 12, "99% C 1s", "DFT's"], [391.7, 601.4, 6, "100% N 1s", "DFT's"]], "BEB_cross_section_Å²": {"8 eV": 2.39, "10 eV": 4.21, "12 eV": 6.1, "15 eV": 9.45, "20 eV": 16.4, "30 eV": 26.0, "50 eV": 33.1, "70 eV": 34.1, "100 eV": 32.6, "200 eV": 25.4, "500 eV": 14.7, "1000 eV": 8.84}, "its_peak": {"eV": 68, "Å²": 34.1}, "BEB_rate_coefficient_for_Maxwellian_electrons_m³_per_s": {"kT = 2 eV": 6e-15, "kT = 3 eV": 2.2e-14, "kT = 5 eV": 8e-14, "kT = 10 eV": 3e-13}, "agreement": "Its first level, at 4.93 eV, is 2% below ωB97M-V's vertical ionisation energy without its spin–orbit shift. Its peak is 15% above that on Hartree–Fock's levels, and its rate at kT = 3 eV is 24% above theirs."}, "in_ωB97M-V": {"dipole_moment_D": 0.0, "mean_polarisability_Å³": 25.3}, "atoms_in_ωB97X-D3(BJ)_Å": "Ta 0.000 0.000 0.000; C 0.485 2.773 1.058; N 0.895 1.740 0.127; C 2.028 2.110 -0.699; H -0.345 2.419 1.689; H 1.312 3.049 1.738; H 0.153 3.688 0.530; H 1.810 3.019 -1.290; H 2.264 1.308 -1.416; H 2.930 2.305 -0.087; C -2.754 0.910 0.800; N -1.840 -0.205 0.647; C -2.410 -1.486 1.017; H -2.283 1.847 0.460; H -3.063 1.041 1.855; H -3.664 0.766 0.189; H -3.273 -1.747 0.374; H -1.658 -2.286 0.926; H -2.753 -1.482 2.068; C 2.389 -1.617 -0.852; N 0.944 -1.535 -0.773; C 0.260 -2.691 -1.319; H 2.737 -1.672 -1.902; H 2.768 -2.507 -0.316; H 2.854 -0.736 -0.381; H -0.832 -2.552 -1.276; H 0.523 -2.846 -2.382; H 0.514 -3.614 -0.763", "run_times": ["ωB97X-D3(BJ) relaxations of a neutral species, with its vibrations, and its single points in four functionals and with spin–orbit coupling, and its ions at that structure, its Hartree–Fock orbitals and its dipole in small fields, in PySCF (28 atoms): 3,429 s on 16 vCPUs (AMD EPYC).", "ωB97X-D3(BJ) single points of a neutral and its cation, with the neutral's Hartree–Fock orbitals and G0W0 levels, in PySCF (28 atoms): 169 s on 16 vCPUs (AMD EPYC)."]}